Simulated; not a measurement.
{"formula": "In8SbAs7", "space_group": "F-43m", "property": "core-level shift in X-ray photoemission", "of": {"line": "In 3d", "reference": "indium, in space group 139"}, "method": {"name": "r²SCAN without spin–orbit coupling, with a core electron taken out of one atom in a supercell of 64 atoms, and the valence electrons relaxed (ΔSCF). Our own script subtracts the reference crystal's result", "program": "VASP 6.6.1", "known_error": "In our tests on 43 lines of metals it missed the measured shifts by 0.3 eV on average, and Pd's and Pt's in intermetallics were about 0.6 too high."}, "notes": ["The sites of In are numbered as the structure lists them, and a value without a site is the mean over its atoms.", "A positive shift is a higher binding energy than the reference's. The initial-state part is from the level's depth in the ground state, and the screening part is positive where the hole is screened less well than in the reference. Satellites, vibrations and surfaces are left out.", "The level's depth is from the crystal's own cell, and the screening part from two runs of the supercell with the same settings, with the hole and without. There the hole's atom is a species of its own, and the others may have softer PAW files.", "The reference was calculated at its measured structure."], "caution": "Some of these results are doubtful; see the notes after them.", "structure": {"cell": {"a": 12.278}, "sites": [["In", "16e", 0.1295, 0.1295, 0.1295], ["In", "16e", 0.6247, 0.6247, 0.6247], ["Sb", "4a", 0, 0, 0], ["As", "4b", 0.5, 0.5, 0.5], ["As", "24g", 0.5005, 0.25, 0.25]], "relaxed_in": "r²SCAN+rVV10", "starting_structure": "an ordered model of a disordered alloy, made by putting other elements into a structure from the Materials Project or the Crystallography Open Database and relaxing it with the learned potential PET-OMat"}, "values": {"binding_energy_from_the_fermi_level_eV": 443.94, "binding_energy_shift_eV": 0.04, "initial_state_part_eV": -0.33, "screening_part_eV": 0.37, "binding_energy_from_the_fermi_level_by_site_eV": {"In1": 443.86, "In2": 444.02}, "binding_energy_shift_by_site_eV": {"In1": -0.04, "In2": 0.12}, "initial_state_part_by_site_eV": {"In1": -0.39, "In2": -0.26}, "screening_part_by_site_eV": {"In1": 0.36, "In2": 0.39}, "counted_from": "the Fermi level", "reference_counted_from": "the Fermi level"}, "ground_state": {"method": "r²SCAN+rVV10", "program": "our DFT code", "energy_above_hull_meV_per_atom": 12, "magnetic_order": "none"}, "notes_on_the_results": {"notes": ["The crystal has too few states at the Fermi level to take the hole's electron, so the supercell is left charged, with no correction for that. The energies may be too low by 0.1 to 0.3 eV.", "The remaining notes are on the crystal's structure and ground state.", "The ground state's bands, in r²SCAN+rVV10, touch or overlap only slightly, and that functional can close a real gap."]}, "run_times": {"this_property": ["VASP, r²SCAN ground state with its core levels, 2 runs: 42 s (1 atom, 20×20×20 k-mesh) and 5.9 min (16 atoms, 6×6×6 k-mesh) on 16 vCPUs (AMD EPYC).", "VASP, r²SCAN ΔSCF core-level binding energy from a ground state and a core-hole run, 5 runs: from 4.8 min (27 atoms, 75 k-points) to 11 min (64 atoms, 3×3×3 k-mesh) on 16 vCPUs (AMD EPYC), summing to 36 min.", "Together these used 11 vCPU-hours.", "Its runs, timed or not, include those on its reference."]}}